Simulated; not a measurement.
{"formula": "Cs2AmO2Cl4", "space_group": "C2/m", "property": "relaxed structure and formation energy", "method": {"name": "r²SCAN+rVV10", "program": "dft", "known_error": "On compounds of Pa to Cm in our tests, with or without rVV10, it missed over 50 measured formation enthalpies by 0.07 to 0.08 eV per atom and 147 volumes by 2.2% on average."}, "notes": ["DFT took every step of the relaxation. No distortion of lower symmetry was looked for, except any that an order of spins or orbitals brings, so the crystal may be unstable against one.", "The values with spin–orbit coupling rest on a further run, with no atom moved and the spins started along c. All the others leave it out. With Pa to Cm we haven't tested the coupling's effect on the formation energy against measurement, and it can differ much between functionals and between programs.", "The hull is built from a list of measured and predicted phases of these elements, in the same method. Most of those were relaxed by a learned potential and then loosely by DFT, which in a few left the potential's cell as it was.", "In our tests the cohesive energies of Th to Cm missed by up to 1 eV per atom.", "The density takes Am's mass number as 243.", "Our list of phases has no other structure of this formula, so none was compared.", "Nearly all the compounds of Am from which the hull is built are copies of like elements' compounds, so a missing competing phase is likelier than usual.", "A partly filled 5f shell has several states in r²SCAN, and a calculation can end in one that is up to 0.1 eV per atom above the lowest, with another gap and another ranking of the magnetic orders. In our tests against measurement, r²SCAN bound trivalent americium too weakly, by about 0.8 eV for each Am atom, and tetravalent by 0.4. So it can make americium divalent where it really isn't.", "The moments on americium are the spins alone, without the orbital moment, which opposes the spin and is usually as large or larger. The real moments on americium, and their order, may be quite different, or they may vanish.", "Americium has no stable isotope, so this crystal is radioactive.", "r²SCAN+rVV10 can choose the wrong magnetic order, or give one to a crystal that really has none."], "caution": "Some of these results are doubtful; see the notes after them.", "structure": {"cell": {"a": 11.661, "b": 7.749, "c": 5.702, "beta": 98.42}, "sites": [["Cs", "4i", 0.3385, 0, 0.6877], ["Am", "2a", 0, 0, 0], ["O", "4i", 0.1151, 0, 0.2293], ["Cl", "8j", 0.1016, 0.2538, 0.7923]], "relaxed_in": "r²SCAN+rVV10", "before_relaxation": {"source": "a guess, made by putting other elements into another crystal's structure, with its cell estimated from like compounds, by learned potentials and a fit to DFT's volumes", "left_out_as_compressed": true, "compared_with": "the relaxed cell, which is over 3% larger"}}, "values": {"formation_energy_eV_per_atom": -2.171, "energy_above_hull_meV_per_atom": 1, "cohesive_energy_eV_per_atom": 3.85, "band_gap_eV": 1.1, "gap_is_direct": true, "least_direct_gap_eV": 1.1, "density_g_per_cm3": 4.45, "volume_Å3_per_atom": 28.32, "magnetic_order": "ferromagnetic", "kind_of_order_is_decided_in_this_method": false, "net_moment_μB_per_formula_unit": 3.0, "formation_energy_with_spin_orbit_eV_per_atom": -2.227, "band_gap_with_spin_orbit_eV": 1.01, "dimensions_of_bonding": 3, "is_polar": false, "nearest_neighbours_Å": {"Am–O": 1.73, "Am–Cl": 2.66, "Cs–O": 3.41}, "neighbours": {"Cs": "3 O (1 at 3.41 and 2 at 3.93 Å) and 8 Cl (2 at 3.49, 4 at 3.51 and 2 at 3.59 Å) [1 more O at 4.32 Å]", "Am": "2 O at 1.73 Å (180° apart) and 4 Cl at 2.66 Å [AmO₂Cl₄ octahedron, uneven bonds, angles 85 to 95°]", "O": "1 Am at 1.73 Å and 3 Cs (1 at 3.41 and 2 at 3.93 Å)", "Cl": "1 Am at 2.66 Å and 4 Cs (1 at 3.49, 2 at 3.51 and 1 at 3.59 Å)"}, "lowest_mixture_of_other_formulas": [{"formula": "CsCl3", "space_group": "Pnma", "share_of_atoms": 0.444, "formation_energy_eV_per_atom": -1.332, "structure_is_by_analogy": true}, {"formula": "AmO2", "space_group": "Fm-3m", "share_of_atoms": 0.333, "formation_energy_eV_per_atom": -3.181}, {"formula": "CsCl", "space_group": "Pm-3m", "share_of_atoms": 0.222, "formation_energy_eV_per_atom": -2.341, "structure_is_from": "the Materials Project"}], "energy_above_that_mixture_meV_per_atom": 1}, "notes_on_the_results": {"notes": ["Another state ties with parallel spins, which are shown by convention.", "The lowest orders that were compared lie within 1 meV per magnetic atom of each other, so in this method the crystal would order only below about 10 K, if at all, unless other pairs of spins couple more strongly.", "The formation energy is relative to bcc Cs, double hcp Am (antiferromagnetic in r²SCAN+rVV10, unlike the real metal), O₂ molecules and Cl₂ molecules.", "The relaxed crystal is itself among the listed phases, one built by analogy with a form of Cs₂UO₂Cl₄.", "The magnetic order is undecided, since the lowest states are too close to rank with confidence.", "The gap depends on the order: in r²SCAN+rVV10 and on the same k-points, another state, with opposed spins and no net moment, has a gap that is 0.12 eV wider.", "The band gap is direct, at the zone-boundary point k = (0, 0, 0.5). Both edges of the gap belong to the majority spin. r²SCAN puts the filled 5f levels of americium too high and the empty ones too low, so the real gap may be much wider than r²SCAN's, as it was by 1.5 to 2 eV in our tests of three dioxides. Here k is in the reciprocal axes of the conventional cell."]}, "run_times": {"relaxation_and_ground_state": ["r²SCAN+rVV10 single point, 10 runs: from 19 s (9 atoms, 24 k-points, light settings) to 51 s (9 atoms, 36 k-points, spin-polarised) on 4 vCPUs (Intel Xeon), summing to 5.4 min.", "r²SCAN+rVV10 single point, 10 runs (spin-polarised): from 15 s (18 atoms, 18 k-points, light settings) to 72 s (18 atoms, 90 k-points) on 16 vCPUs (Intel Xeon), summing to 4.8 min.", "r²SCAN+rVV10 relaxation (9 atoms, 36 k-points, spin-polarised, 8 steps): 3.3 min on 16 vCPUs (Intel Xeon).", "r²SCAN+rVV10 single point with band energies, 2 runs (9 atoms, 180 k-points, spin-polarised): 24 s (bands at 5 k-points) and 40 s (bands at 84 k-points) on 16 vCPUs (Intel Xeon).", "r²SCAN+rVV10 single point with band energies (9 atoms, 24 k-points, bands at 13 k-points, spin-polarised): 51 s on 4 vCPUs (Intel Xeon).", "r²SCAN+rVV10+SOC single point with band energies (9 atoms, 24 k-points, bands at 13 k-points): 40 s on 16 vCPUs (Intel Xeon).", "Together these used 3.0 vCPU-hours."]}}